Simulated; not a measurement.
{"formula": "Ra2MnAs2", "space_group": "Ibam", "property": "relaxed structure and formation energy", "method": {"name": "r²SCAN+rVV10", "program": "dft", "known_error": "On compounds with a large volume per atom in our tests, it missed measured formation enthalpies by 0.06 eV per atom and volumes by 1.7% on average."}, "notes": ["DFT took every step of the relaxation. No distortion of lower symmetry was looked for, except any that an order of spins or orbitals brings, so the crystal may be unstable against one.", "The values with spin–orbit coupling rest on a further run, with no atom moved and the spins started along c. All the others leave it out.", "The hull is built from a list of measured and predicted phases of these elements, in the same method. Most of those were relaxed by a learned potential and then loosely by DFT, which in a few left the potential's cell as it was.", "In our tests the cohesive energies of 22 transition metals missed by 0.4 eV per atom on average, and a compound carries its elements' errors in proportion.", "Our list of phases has no other structure of this formula, so none was compared.", "Nearly all the compounds of Ra from which the hull is built are copies of like elements' compounds, so a missing competing phase is likelier than usual.", "Radium has no stable isotope, so this crystal is radioactive.", "Its gap is called direct or indirect in the zone of the magnetic cell, which is twice as large as the crystal's primitive cell and folds its bands.", "Without a U, the gap in r²SCAN+rVV10 of a compound with moments on an open d shell can be several times too narrow.", "r²SCAN+rVV10 can choose the wrong magnetic order, or give one to a crystal that really has none."], "values": {"formation_energy_eV_per_atom": -1.069, "energy_above_hull_meV_per_atom": 0, "cohesive_energy_eV_per_atom": 3.66, "band_gap_eV": 0.97, "gap_is_direct": true, "least_direct_gap_eV": 0.97, "density_g_per_cm3": 6.7, "volume_Å3_per_atom": 32.57, "magnetic_order": "antiferromagnetic", "kind_of_order_is_decided_in_this_method": true, "net_moment_μB_per_formula_unit": 0.0, "formation_energy_with_spin_orbit_eV_per_atom": -1.073, "band_gap_with_spin_orbit_eV": 0.98, "dimensions_of_bonding": 3, "is_polar": false, "nearest_neighbours_Å": {"Mn–As": 2.61, "Ra–Mn": 3.42}, "neighbours": {"Ra": "2 Mn at 3.42 Å, 6 As at 3.44 to 3.71 Å and 2 Ra at 4.22 Å [RaAs₆ octahedron, angles 68 to 103°]", "Mn": "4 As at 2.61 Å, 2 Mn at 3.29 Å and 4 Ra at 3.42 Å [MnAs₄ tetrahedron, angles 102 to 114°]", "As": "2 Mn at 2.61 Å (78° apart) and 6 Ra at 3.44 to 3.71 Å"}, "lowest_mixture_of_other_formulas": [{"formula": "Ra3As2", "space_group": "I-42d", "share_of_atoms": 0.5, "formation_energy_eV_per_atom": -1.184, "structure_is_by_analogy": true}, {"formula": "RaMn2As2", "space_group": "I4/mmm", "share_of_atoms": 0.5, "formation_energy_eV_per_atom": -0.954, "structure_is_by_analogy": true}], "energy_above_that_mixture_meV_per_atom": -1}, "structure": {"cell": {"a": 7.156, "b": 13.82, "c": 6.587}, "sites": [["Ra", "8j", 0.1839, 0.3574, 0], ["Mn", "4a", 0, 0, 0.25], ["As", "8j", 0.1972, 0.1045, 0]], "relaxed_in": "r²SCAN+rVV10", "before_relaxation": {"source": "a guess, made by putting other elements into another crystal's structure, with its cell estimated from like compounds, by learned potentials and a fit to DFT's volumes", "space_group": "Ibam", "cell": {"a": 7.462, "b": 14.317, "c": 6.566}, "sites": [["Ra", "8j", 0.1866, 0.3577, 0], ["Mn", "4a", 0, 0, 0.25], ["As", "8j", 0.2031, 0.1077, 0]]}}, "notes_on_the_results": {"notes": ["Through its 6 As, Ra shares faces with 2 Mn, edges with 12 Ra, and corners with 6 Ra (Ra–As–Ra 146 to 168°) and 6 Mn. Through its 4 As, Mn shares faces with 4 Ra, edges with 2 Mn, and corners with 12 Ra.", "The formation energy is relative to bcc Ra, antiferromagnetic δ-Mn (lower in r²SCAN+rVV10 than its usual form) and grey As.", "The relaxed crystal is itself among the listed phases, one built by analogy with a form of Ba₂MnAs₂."]}, "run_times": {"relaxation_and_ground_state": ["r²SCAN+rVV10 single point, 8 runs (spin-polarised): from 63 s (10 atoms, 36 k-points, light settings) to 83 s (20 atoms, 18 k-points, light settings) on 4 vCPUs, summing to 9.4 min.", "r²SCAN+rVV10 single point, 6 runs (spin-polarised): from 11 s (20 atoms, 24 k-points, light settings) to 73 s (20 atoms, 64 k-points) on 16 vCPUs, summing to 4.4 min.", "r²SCAN+rVV10 relaxation, 2 runs (spin-polarised): 3.0 min (10 atoms, 48 k-points, 9 steps) and 3.4 min (20 atoms, 30 k-points, 5 steps) on 16 vCPUs (Intel Xeon).", "r²SCAN+rVV10 single point with band energies, 3 runs (20 atoms, spin-polarised): from 83 s (25 k-points, bands at 11 k-points) to 3.0 min (64 k-points, bands at 77 k-points) on 16 vCPUs (Intel Xeon), summing to 5.8 min.", "r²SCAN+rVV10+SOC single point with band energies (20 atoms, 25 k-points, bands at 11 k-points): 10 min on 16 vCPUs (Intel Xeon).", "Together these used 7.8 vCPU-hours."]}}